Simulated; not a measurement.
{"formula": "KGeNbO5", "space_group": "C2/c", "property": "orbital make-up of the electronic states", "method": {"name": "r²SCAN, with Löwdin's projections of the states", "program": "our DFT code", "known_error": "In our tests on 61 crystals, our DFT code and VASP agreed within 0.05 eV on a centre and 1 point on a share nine times in ten, but another choice of orbitals often changes a share by 10 to 60% of itself, and typically moves a centre by 0.1 eV, or by 0.3 for an early metal's d and 0.7 for a metal's p."}, "notes": ["Our DFT code projects the states on free atoms' orbitals, made orthogonal by Löwdin's method, and our own script averages over energy, so counts and shares are approximate.", "A shell's centre is the mean energy of the middle 80% of its filled states, over all its element's atoms, and its marks are the means around their 10% and 90% points. Its count includes its share of the bonds, so a formally empty shell has one too.", "What a shell has below the lowest energy that is counted, as in the 2s bands of N, O and F, is left out, so its count can be short.", "Energies are from the valence-band top, and states are counted down to −12 eV, or −17 for K 3p and Ge 4s. A shell may have gaps between its marks, so its centre is a mean and needn't be a level. Weight in a distant band can pull a mark far out, and the centre too.", "The shares of the highest filled and the lowest empty state are means over any states that are degenerate with them. Those within 0.3 eV can differ, since a flatter band nearby can outweigh that state.", "The rest of the states lies in shells that aren't named, such as most elements' outer s, or in no orbital, as between the atoms. Most metals' empty p shells aren't projected on, so their neighbours' counts and shares take in part of that weight.", "The remaining notes are on the crystal's structure and ground state.", "In a wide-gap oxide of Ti, V, Nb, Ta, Mo or W, the gap in r²SCAN is typically 0 to 15% below the measured edge of absorption, by our tests."], "values": {"filled_shells": {"K 3p": {"electrons_per_atom": 6.0, "centre_eV": -10.3, "lower_mark_eV": -10.4, "upper_mark_eV": -10.2}, "Ge 4s": {"electrons_per_atom": 0.5, "centre_eV": -6.86, "lower_mark_eV": -7.2, "upper_mark_eV": -5.8}, "Ge 4p": {"electrons_per_atom": 0.9, "centre_eV": -3.77, "lower_mark_eV": -4.7, "upper_mark_eV": -1.6}, "Nb 4d": {"electrons_per_atom": 2.5, "centre_eV": -3.32, "lower_mark_eV": -5.4, "upper_mark_eV": -1.6}, "O 2p": {"electrons_per_atom": 5.0, "centre_eV": -1.93, "lower_mark_eV": -4.8, "upper_mark_eV": -0.4}}, "shares_within_0.3_eV_of_the_valence_band_top_percent": {"O 2p": 97, "Nb 4d": 1, "the rest": 2}, "shares_within_0.3_eV_of_the_conduction_band_bottom_percent": {"Nb 4d": 75, "O 2p": 15, "Ge 4s": 3, "Ge 4p": 2, "the rest": 4}, "shares_of_the_highest_filled_state_percent": {"O 2p": 97, "Nb 4d": 1, "the rest": 2}, "shares_of_the_lowest_empty_state_percent": {"Nb 4d": 71, "O 2p": 15, "Ge 4s": 7, "the rest": 6}}, "structure": {"cell": {"a": 7.046, "b": 9.225, "c": 7.499, "beta": 115.39}, "sites": [["K", "4e", 0, 0.3294, 0.25], ["Ge", "4e", 0, 0.688, 0.25], ["Nb", "4a", 0, 0, 0], ["O", "4e", 0, 0.0542, 0.25], ["O", "8f", 0.0866, 0.2018, 0.608], ["O", "8f", 0.2035, 0.4282, 0.9019]], "relaxed_in": "r²SCAN", "starting_structure": "a calculated one from the Alexandria database"}, "ground_state": {"method": "r²SCAN", "program": "our DFT code", "energy_above_hull_meV_per_atom": 20, "magnetic_order": "none"}, "notes_on_the_results": {"notes": ["The highest energy at which K 3p holds most of the states is −10.25 eV, and the next band begins 2.85 eV above that."]}, "run_times": {"this_property": ["Our DFT code, r²SCAN single point with density of states (16 atoms, 100 k-points, 968-point k-mesh for the density of states): 41 s on 16 vCPUs (Intel Xeon)."]}}